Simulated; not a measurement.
{"formula": "UPCl10", "space_group": "P-1", "property": "electric field gradients and quadrupole couplings", "method": {"name": "r²SCAN+rVV10", "program": "dft", "known_error": "In our tests on 74 crystals, none a known magnet or with a U, 83 quadrupole couplings lay typically 10% from the measured ones, but small ones can be far off, and in four salts with nearly degenerate d orbitals Fe's Mössbauer splittings were mostly 1.6 to 3 times too large."}, "notes": ["The gradients are for atoms at rest. Vzz is the tensor's principal value of largest size. A coupling is the size of eQVzz/h, for the isotope's tabulated quadrupole moment Q (Stone, IAEA, INDC(NDS)-0833, 2021). A site's number counts its element's sites in the structure's order.", "Spin–orbit coupling is left out, which can move the gradients at and beside U. In our tests it moved some heavy elements' by next to nothing, and Bi's in Bi₂Se₃ by over half.", "The gradients are those of the magnetic state, whose order, uneven filling of the orbitals or slight distortion can give a site a gradient or an asymmetry that the structure's symmetry forbids. Where it makes a site's atoms differ, the largest is given. An NQR line leaves out the hyperfine field of that order, which would split it.", "The remaining notes are on the crystal's structure and ground state.", "A partly filled 5f shell has several states in r²SCAN, and a calculation can end in one that is up to 0.1 eV per atom above the lowest, with another gap and another ranking of the magnetic orders. In our tests against measurement, r²SCAN bound uranium's fluorides and chlorides too strongly, by 0.06 to 0.24 eV per atom, and most at its highest valences.", "The ground state's moments on uranium are the spins alone, without the orbital moments that spin–orbit coupling brings. The real moments on uranium, and their order, may be quite different, or they may vanish.", "r²SCAN puts the filled 5f levels of uranium too high and the empty ones too low, so the real gap may be much wider than r²SCAN's, as it was by 1.5 to 2 eV in our tests of three dioxides.", "With spin–orbit coupling a gap in r²SCAN+rVV10 is usually too narrow, so it needn't be nearer the real one than the gap without.", "r²SCAN+rVV10 can choose the wrong magnetic order, or give one to a crystal that really has none."], "caution": "The crystal's structure or ground state is in some doubt; see the notes after the results.", "structure": {"cell": {"a": 6.946, "b": 7.313, "c": 13.542, "alpha": 90.06, "beta": 92.1, "gamma": 105.7}, "sites": [["U", "1a", 0, 0, 0], ["U", "1b", 0, 0, 0.5], ["P", "2i", 0.3754, 0.5882, 0.2601], ["Cl", "2i", 0.1239, 0.2968, 0.6071], ["Cl", "2i", 0.1034, 0.0044, 0.1798], ["Cl", "2i", 0.1154, 0.5223, 0.1906], ["Cl", "2i", 0.1391, 0.8069, 0.6246], ["Cl", "2i", 0.2496, 0.319, 0.9777], ["Cl", "2i", 0.2595, 0.8299, 0.9539], ["Cl", "2i", 0.3321, 0.0843, 0.4186], ["Cl", "2i", 0.3382, 0.5816, 0.402], ["Cl", "2i", 0.4723, 0.1597, 0.778], ["Cl", "2i", 0.4799, 0.5946, 0.7762]], "relaxed_in": "r²SCAN+rVV10", "starting_structure": "a calculated one from the Materials Project"}, "values": {"sites": {"U1": {"Vzz_1e21_V_per_m2": null}, "U2": {"Vzz_1e21_V_per_m2": null}, "P": {"Vzz_1e21_V_per_m2": -0.21, "asymmetry": 0.65}, "Cl1": {"Vzz_1e21_V_per_m2": 4.96, "asymmetry": 0.04, "Vzz_axis": "towards a neighbouring U", "isotope": "35Cl", "quadrupole_coupling_size_MHz": 9.81, "highest_NQR_line_MHz": 4.91}, "Cl2": {"Vzz_1e21_V_per_m2": 4.56, "asymmetry": 0.01, "Vzz_axis": "towards a neighbouring U", "isotope": "35Cl", "quadrupole_coupling_size_MHz": 9.01, "highest_NQR_line_MHz": 4.5}, "Cl3": {"Vzz_1e21_V_per_m2": 32.5, "asymmetry": 0.01, "Vzz_axis": "towards a neighbouring P", "isotope": "35Cl", "quadrupole_coupling_size_MHz": 64.1, "highest_NQR_line_MHz": 32.1}, "Cl4": {"Vzz_1e21_V_per_m2": 5.21, "asymmetry": 0.11, "Vzz_axis": "towards a neighbouring U", "isotope": "35Cl", "quadrupole_coupling_size_MHz": 10.3, "highest_NQR_line_MHz": 5.15}, "Cl5": {"Vzz_1e21_V_per_m2": 4.84, "asymmetry": 0.13, "Vzz_axis": "towards a neighbouring U", "isotope": "35Cl", "quadrupole_coupling_size_MHz": 9.57, "highest_NQR_line_MHz": 4.8}, "Cl6": {"Vzz_1e21_V_per_m2": 4.93, "asymmetry": 0.16, "Vzz_axis": "towards a neighbouring U", "isotope": "35Cl", "quadrupole_coupling_size_MHz": 9.74, "highest_NQR_line_MHz": 4.89}, "Cl7": {"Vzz_1e21_V_per_m2": 4.87, "asymmetry": 0.23, "Vzz_axis": "towards a neighbouring U", "isotope": "35Cl", "quadrupole_coupling_size_MHz": 9.61, "highest_NQR_line_MHz": 4.85}, "Cl8": {"Vzz_1e21_V_per_m2": 32.5, "asymmetry": 0.01, "Vzz_axis": "towards a neighbouring P", "isotope": "35Cl", "quadrupole_coupling_size_MHz": 64.1, "highest_NQR_line_MHz": 32.1}, "Cl9": {"Vzz_1e21_V_per_m2": 32.5, "asymmetry": 0.01, "Vzz_axis": "towards a neighbouring P", "isotope": "35Cl", "quadrupole_coupling_size_MHz": 64.2, "highest_NQR_line_MHz": 32.1}, "Cl10": {"Vzz_1e21_V_per_m2": 32.4, "asymmetry": 0.0, "Vzz_axis": "towards a neighbouring P", "isotope": "35Cl", "quadrupole_coupling_size_MHz": 64.1, "highest_NQR_line_MHz": 32.0}}}, "ground_state": {"method": "r²SCAN+rVV10", "program": "dft", "energy_above_hull_meV_per_atom": 0, "magnetic_order": "ferromagnetic", "kind_of_order_is_decided_in_this_method": false}, "notes_on_the_results": {"notes": ["In 10²¹ V/m², Vzz comes out as +6.02 (asymmetry 0.78) at U1 and +5.73 (asymmetry 0.66) at U2. That isn't given as a value, since the f shell may be partly filled, and this calculation can't be relied on for which of its orbitals are filled.", "By Löwdin's projections, Cl3's p orbital along the axis of Vzz holds 1.34 electrons, and the two across it 1.88 each on average; Cl8's p orbital along the axis of Vzz holds 1.34 electrons, and the two across it 1.88 each on average; Cl9's p orbital along the axis of Vzz holds 1.33 electrons, and the two across it 1.88 each on average. These counts move charge from anions to cations, so they compare only between sites with like neighbours, and to about 0.03 electron. In our tests such counts followed large changes of a gradient, but not always those of about 10%.", "The remaining notes are on the crystal's structure and ground state.", "The magnetic order is undecided, since the lowest states are too close to rank with confidence.", "The gap depends on the order: in r²SCAN+rVV10 and on the same k-points, another state, with opposed spins and no net moment, has a gap that is 0.07 eV wider."]}, "run_times": {"this_property": ["r²SCAN+rVV10 single point with electric field gradients (24 atoms, 80 k-points, spin-polarised): 2.5 min on 16 vCPUs (AMD EPYC).", "r²SCAN+rVV10 single point (24 atoms, 80 k-points, spin-polarised): 89 s on 16 vCPUs (AMD EPYC).", "Together these used 64 vCPU-minutes."]}}